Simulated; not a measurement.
{"formula": "Ca6Pb2N", "space_group": "Fm-3m", "property": "relaxed structure and formation energy", "method": {"name": "r²SCAN", "program": "dft", "known_error": "On alloys and other crystals with few anions or none in our tests, it missed measured formation enthalpies by 0.05 eV per atom and volumes by 1.5% on average. Its competing phases and elements may have used any of our builds. Put on one zero, their energies agreed within 0.13 meV per atom in nine of ten, but about one magnetic run in fifty ended in another state."}, "notes": ["A learned potential took the relaxation's first steps, and DFT finished it. No distortion of lower symmetry was looked for, except any that an order of spins or orbitals brings, so the crystal may be unstable against one.", "The hull is built from a list of measured and predicted phases of these elements, in the same method. Most of those were relaxed by a learned potential and then loosely by DFT, which in a few left the potential's cell as it was.", "Without spin–orbit coupling, which lowers free atoms of Tl, Pb, Bi and Po, the cohesive energy is too high.", "The formation energy is relative to fcc Ca, fcc Pb and N₂ molecules.", "Our list of phases has no other structure of this formula, so none was compared.", "r²SCAN can give a metal moments that are too large, or that the real one lacks, and can choose the wrong order."], "caution": "Some of these results are doubtful; see the notes after them.", "structure": {"cell": {"a": 9.96}, "sites": [["Ca", "24e", 0.2378, 0, 0], ["Pb", "8c", 0.25, 0.25, 0.25], ["N", "4a", 0, 0, 0]], "relaxed_in": "r²SCAN", "before_relaxation": {"source": "a calculated one from the Alexandria database", "space_group": "Fm-3m", "cell": {"a": 10.034}, "sites": [["Ca", "24e", 0.2381, 0, 0], ["Pb", "8c", 0.25, 0.25, 0.25], ["N", "4a", 0, 0, 0]]}}, "values": {"formation_energy_eV_per_atom": -0.843, "energy_above_hull_meV_per_atom": 0, "cohesive_energy_eV_per_atom": 3.39, "band_gap_eV": 0.0, "states_at_fermi_level_per_eV_per_atom": 0.002, "unenhanced_sommerfeld_coefficient_mJ_per_K2_per_mol_of_atoms": 0.005, "density_g_per_cm3": 4.5, "volume_Å3_per_atom": 27.45, "magnetic_order": "ferromagnetic", "kind_of_order_is_decided_in_this_method": true, "net_moment_μB_per_formula_unit": 1.0, "formation_energy_with_spin_orbit_eV_per_atom": -0.849, "band_gap_with_spin_orbit_eV": 0.0, "states_at_fermi_level_with_spin_orbit_per_eV_per_atom": 0.014, "dimensions_of_bonding": 3, "is_polar": false, "nearest_neighbours_Å": {"Ca–N": 2.37, "Ca–Pb": 3.52}, "neighbours": {"Ca": "1 N at 2.37 Å, 4 Ca at 3.35 Å and 4 Pb at 3.52 Å", "Pb": "12 Ca at 3.52 Å [cuboctahedron]", "N": "6 Ca at 2.37 Å [NCa₆ octahedron]"}, "lowest_mixture_of_other_formulas": [{"formula": "Ca9Pb3N2", "space_group": "P-3m1", "share_of_atoms": 0.778, "formation_energy_eV_per_atom": -0.89, "structure_is_from": "Alexandria"}, {"formula": "Ca2Pb", "space_group": "Pnma", "share_of_atoms": 0.167, "formation_energy_eV_per_atom": -0.717, "structure_is_from": "the Materials Project"}, {"formula": "Ca", "share_of_atoms": 0.056}], "energy_above_that_mixture_meV_per_atom": -31}, "notes_on_the_results": {"notes": ["The values with spin–orbit coupling rest on a further run, with no atom moved and the spins started along c. All the others leave it out. The coupling's change in the states at the Fermi level is only rough, above all near a band's edge, since its tetrahedra aren't corrected for the bands' curvature. The states vary steeply with energy near the Fermi level, so their average can be far from the density at that level itself.", "The states at the Fermi level are averaged over about 0.1 eV. The mesh of k-points doesn't resolve so few, so they and the Sommerfeld coefficient are only rough.", "The relaxed crystal is itself among the listed phases, one from Alexandria.", "Any gap is under 0.05 eV, as the valence and conduction bands touch or nearly do. They are at most 0.01 eV apart.", "With spin–orbit coupling any gap is at most 0.03 eV."]}, "run_times": {"relaxation_and_ground_state": ["The learned potential PET-MAD, first guess at the structure, which DFT may not use (9 atoms): 16 s on 4 vCPUs (AMD EPYC).", "r²SCAN single point, 10 runs: from 8 s (9 atoms, 4×4×4 k-mesh, spin-polarised) to 27 s (18 atoms, 64 k-points, spin-polarised, light settings) on 4 vCPUs (Intel Xeon), summing to 2.3 min.", "r²SCAN relaxation (9 atoms, 6×6×6 k-mesh, spin-polarised, 5 steps): 11 s on 16 vCPUs (Intel Xeon).", "r²SCAN relaxation (9 atoms, 6×6×6 k-mesh, 4 steps): 10 s on 4 vCPUs (Intel Xeon).", "r²SCAN single point with band energies, 2 runs (9 atoms, 7×7×7 k-mesh, spin-polarised): 13 s (bands at 45 k-points) and 23 s (bands at 132 k-points) on 16 vCPUs (Intel Xeon).", "r²SCAN single point with band energies, 2 runs (9 atoms, 7×7×7 k-mesh, spin-polarised): 14 s (bands at 7 k-points) and 15 s (bands at 2 k-points) on 4 vCPUs (Intel Xeon).", "r²SCAN single point with density of states (9 atoms, 4×4×4 k-mesh, 8×8×8 k-mesh for the density of states, spin-polarised): 23 s on 4 vCPUs (Intel Xeon).", "r²SCAN+SOC single point with density of states (9 atoms, 4×4×4 k-mesh, 8×8×8 k-mesh for the density of states): 93 s on 16 vCPUs (AMD EPYC).", "r²SCAN+SOC single point with band energies (9 atoms, 4×4×4 k-mesh, bands at 14 k-points): 17 s on 16 vCPUs (Intel Xeon).", "Together these used 56 vCPU-minutes."]}}